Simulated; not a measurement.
{"formula": "BaSrZrSnO6", "space_group": "F-43m", "property": "Seebeck coefficient against doping and temperature", "of": {"carriers": "holes"}, "method": {"name": "Boltzmann equation at a constant relaxation time, on HSE06's bands with spin–orbit coupling, as our own script fitted them to its levels and r²SCAN's", "program": "The DFT code and BoltzTraP2 26.3.1", "known_error": "In our only tests with gaps over 1 eV in r²SCAN, on three oxides and TiCoSb, whose gaps reach 2.2 eV, it fell short of all 14 measured coefficients, typically by a third."}, "notes": ["BoltzTraP2 interpolated the bands from 66 k-points that symmetry leaves distinct, and misses further points near the edges by about 4 meV.", "Each mass is that of one parabolic band with as many holes and the same conductivity or Seebeck coefficient.", "While one sign of carrier conducts, the coefficient depends on how the relaxation time changes with energy, and not on its length. The second set of values has scattering in proportion to the density of states, which in doped crystals missed measurements by more, nearly always falling short, and sometimes had the wrong sign.", "Doping only moves the Fermi level in the static crystal's bands, which is crude at 10²¹ per cm³. Phonon drag and polarons are left out, and whether the crystal can be so doped or so heated isn't calculated.", "The remaining notes are on the crystal's structure and ground state.", "The gap in r²SCAN is typically 20 to 30% too narrow, by our tests."], "caution": "Some of these results are doubtful; see the notes after them.", "structure": {"cell": {"a": 8.27}, "sites": [["Ba", "4a", 0, 0, 0], ["Sr", "4b", 0.5, 0.5, 0.5], ["Zr", "4c", 0.25, 0.25, 0.25], ["Sn", "4d", 0.75, 0.75, 0.75], ["O", "24g", 0.5016, 0.25, 0.25]], "relaxed_in": "r²SCAN", "starting_structure": "a calculated one from the Materials Project"}, "values": {"net_doping_per_cm3": [1e+18, 1e+19, 1e+20, 1e+21], "seebeck_coefficient_microvolt_per_K": {"300 K": [726, 528, 332, 150], "600 K": [802, 604, 406, 210], "900 K": [836, 638, 439, 241]}, "seebeck_coefficient_with_scattering_by_density_of_states_microvolt_per_K": {"300 K": [657, 459, 270, 123], "600 K": [770, 572, 375, 190], "900 K": [812, 613, 415, 220]}, "conductivity_over_relaxation_time_1e18_per_ohm_m_s": {"300 K": [0.015, 0.15, 1.5, 15], "600 K": [0.014, 0.14, 1.4, 14], "900 K": [0.013, 0.13, 1.3, 13]}, "fermi_level_below_the_valence_band_top_eV": {"300 K": [-0.15, -0.09, -0.02, 0.05], "600 K": [-0.35, -0.23, -0.11, 0.02], "900 K": [-0.58, -0.4, -0.22, -0.03]}, "conductivity_mass_in_electron_masses": {"300 K": [1.9, 1.9, 1.9, 1.9], "600 K": [2.0, 2.0, 2.0, 2.0], "900 K": [2.1, 2.1, 2.1, 2.2]}, "seebeck_mass_in_electron_masses": {"300 K": [6.1, 6.1, 6.1, 6.1], "600 K": [5.5, 5.5, 5.4, 5.2], "900 K": [4.7, 4.7, 4.7, 4.5]}, "highest_power_factor_over_relaxation_time_1e10_W_per_m_K2_s": {"300 K": 33, "600 K": 62, "900 K": 76}, "doping_at_that_power_factor_per_cm3": {"300 K": 1e+21, "600 K": 1e+21, "900 K": 1e+21}, "seebeck_coefficient_at_that_power_factor_microvolt_per_K": {"300 K": 150, "600 K": 210, "900 K": 241}, "gap_of_these_bands_eV": 6.02}, "ground_state": {"method": "r²SCAN", "program": "dft", "energy_above_hull_meV_per_atom": 20, "magnetic_order": "none"}, "notes_on_the_results": {"notes": ["The bands are r²SCAN's, corrected by a fit to HSE06's own levels at 82 k-points. Near the edges the fit misses a point that is left out of it by about 27 meV, on average.", "The bands have a gap of 6.02 eV, against a gap of 5.04 eV in r²SCAN with spin–orbit coupling.", "Within 0.3 eV of their top, the valence bands have maxima at Γ (one valley, shared by 2 bands) and at Γ (one valley, 0.02 eV lower). Near the conduction band's bottom the fit misses one of HSE06's own levels by 105 meV.", "The highest power factor is sought among the dopings of 10¹⁷ to 10²¹ per cm³ that give the coefficient the carriers' own sign, and leave the Fermi level within 0.5 eV of the gap. At 300, 600 and 900 K it is still rising at one of those limits."]}, "run_times": {"this_property": ["r²SCAN+SOC single point with band energies, 5 runs (10 atoms, 4×4×4 k-mesh): from 12 s (bands at 2 k-points) to 27 s (bands at 20 k-points) on 4 vCPUs, summing to 1.7 min.", "r²SCAN+SOC single point with band energies (10 atoms, 4×4×4 k-mesh, bands at 63 k-points): 12 s on 16 vCPUs (AMD EPYC).", "Gaussian-process model of a hybrid's correction to the bands, 5 runs: 1 to 5 s each on 4 vCPUs (AMD EPYC), summing to 14 s.", "HSE06+SOC single point with band energies, 4 runs (10 atoms, 3×3×3 k-mesh, light settings): from 30 s (bands at 10 k-points) to 2.1 min (bands at 20 k-points) on 16 vCPUs, summing to 4.2 min.", "BoltzTraP2, band interpolation and Boltzmann transport (10 atoms, 30 bands, 66 irreducible k-points): 21 s on 4 vCPUs (AMD EPYC).", "BoltzTraP2, band interpolation and search for valleys (10 atoms, 30 bands, 66 irreducible k-points): 21 s on 4 vCPUs (AMD EPYC).", "Together these used 81 vCPU-minutes."]}}